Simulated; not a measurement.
{"formula": "Ag2NiCr3Se8", "space_group": "R-3m", "property": "relaxed structure and formation energy", "method": {"name": "r²SCAN", "program": "dft", "known_error": "On magnetic metals in our tests, it missed measured formation enthalpies by 0.08 eV per atom and volumes by 2% on average. Its competing phases and elements may have used any of our builds. Put on one zero, their energies agreed within 0.13 meV per atom in nine of ten, but about one magnetic run in fifty ended in another state."}, "notes": ["A learned potential took the relaxation's first steps, and DFT finished it. No distortion of lower symmetry was looked for, except any that an order of spins or orbitals brings, so the crystal may be unstable against one.", "The hull is built from a list of measured and predicted phases of these elements, in the same method. Most of those were relaxed by a learned potential and then loosely by DFT, which in a few left the potential's cell as it was.", "In our tests the cohesive energies of 22 transition metals missed by 0.4 eV per atom on average, and a compound carries its elements' errors in proportion.", "The states at the Fermi level are averaged over about 0.1 eV.", "A label such as Se1 counts that element's sites, in the structure's order.", "Our list of phases has no other structure of this formula, so none was compared.", "Without a U, r²SCAN can turn an insulating sulfide or selenide with moments into a metal, as r²SCAN did GaV₄S₈ in our tests, though most such metals had no gap in HSE06 either.", "r²SCAN can give a metal moments that are too large, or that the real one lacks, and can choose the wrong order."], "caution": "Some of these results are doubtful; see the notes after them.", "values": {"formation_energy_eV_per_atom": -0.548, "energy_above_hull_meV_per_atom": 15, "cohesive_energy_eV_per_atom": 3.48, "band_gap_eV": 0.0, "states_at_fermi_level_per_eV_per_atom": 0.32, "unenhanced_sommerfeld_coefficient_mJ_per_K2_per_mol_of_atoms": 0.75, "density_g_per_cm3": 5.92, "volume_Å3_per_atom": 21.27, "magnetic_order": "ferromagnetic", "kind_of_order_is_decided_in_this_method": false, "net_moment_μB_per_formula_unit": 8.37, "dimensions_of_bonding": 3, "is_polar": false, "nearest_neighbours_Å": {"Ni–Se": 2.46, "Cr–Se": 2.51, "Ag–Se": 2.54}, "neighbours": {"Ag": "4 Se (1 at 2.54 and 3 at 2.56 Å) [AgSe₄ tetrahedron]", "Ni": "6 Se at 2.46 Å [NiSe₆ octahedron, angles 83 to 97°]", "Cr": "6 Se (2 at 2.51 and 4 at 2.53 Å) [CrSe₆ octahedron, angles 80 to 100°]", "Se1": "3 Cr at 2.51 Å and 1 Ag at 2.54 Å", "Se2": "1 Ni at 2.46 Å, 2 Cr at 2.53 Å and 1 Ag at 2.56 Å"}, "shortest_distances_of_other_pairs_Å": {"Cr–Cr": 3.73, "Ni–Cr": 3.77}, "lowest_mixture_of_other_formulas": [{"formula": "AgCr2Se4", "space_group": "Fd-3m", "share_of_atoms": 0.75, "formation_energy_eV_per_atom": -0.652, "structure_is_by_analogy": true}, {"formula": "NiSe2", "space_group": "Pa-3", "share_of_atoms": 0.134, "formation_energy_eV_per_atom": -0.325, "structure_is_from": "the Materials Project"}, {"formula": "Ni3Se4", "space_group": "Fd-3m", "share_of_atoms": 0.062, "formation_energy_eV_per_atom": -0.368, "structure_is_from": "the Materials Project"}, {"formula": "Ag2Se", "space_group": "P2_12_12_1", "share_of_atoms": 0.054, "formation_energy_eV_per_atom": -0.132, "structure_is_from": "the Materials Project"}], "energy_above_that_mixture_meV_per_atom": 15}, "structure": {"cell": {"a": 7.458, "c": 18.546}, "sites": [["Ag", "6c", 0, 0, 0.3737], ["Ni", "3a", 0, 0, 0], ["Cr", "9d", 0.5, 0, 0.5], ["Se", "6c", 0, 0, 0.2365], ["Se", "18h", 0.1456, 0.8544, 0.0853]], "relaxed_in": "r²SCAN", "before_relaxation": {"source": "a calculated one, made by putting other elements into a structure from the Materials Project or the Crystallography Open Database and relaxing it with the learned potential PET-OMat", "space_group": "R-3m", "cell": {"a": 7.503, "c": 18.526}, "sites": [["Ag", "6c", 0, 0, 0.3755], ["Ni", "3a", 0, 0, 0], ["Cr", "9d", 0.5, 0, 0.5], ["Se", "6c", 0, 0, 0.2364], ["Se", "18h", 0.1447, 0.8553, 0.0859]]}}, "notes_on_the_results": {"notes": ["Another state ties with parallel spins, which are shown by convention.", "Through its 4 Se, Ag shares corners with 3 Ni and 9 Cr. Through its 6 Se, Ni shares edges with 6 Cr, and corners with 6 Ag. Through its 6 Se, Cr shares edges with 2 Ni and 4 Cr, and corners with 6 Ag.", "The formation energy is relative to fcc Ag, ferromagnetic fcc Ni, antiferromagnetic bcc Cr and trigonal Se.", "The magnetic order is undecided, since the lowest states are too close to rank with confidence."]}, "run_times": {"relaxation_and_ground_state": ["r²SCAN single point, 4 runs (14 atoms): from 14 s (5×5×5 k-mesh, light settings) to 33 s (5×5×5 k-mesh, spin-polarised, light settings) on 4 vCPUs (AMD EPYC), summing to 93 s.", "r²SCAN single point, 15 runs (spin-polarised): from 12 s (14 atoms, 256 k-points, light settings) to 5.2 min (56 atoms, 64 k-points, light settings) on 16 vCPUs, summing to 19 min.", "r²SCAN relaxation, 2 runs (spin-polarised): 20 s (14 atoms, 5×5×5 k-mesh, 5 steps) and 89 s (28 atoms, 200 k-points, 4 steps) on 16 vCPUs (AMD EPYC).", "r²SCAN single point (14 atoms, 5×5×5 k-mesh, spin-polarised, light settings): 83 s on 4 vCPUs (AMD EPYC).", "r²SCAN single point with band energies (14 atoms, 400 k-points, bands at 101 k-points, spin-polarised): 45 s on 16 vCPUs (AMD EPYC).", "Together these used 5.8 vCPU-hours."]}}